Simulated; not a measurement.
{"formula": "Mg2ZrPt", "space_group": "Cmcm", "property": "plasma frequency and Fermi velocity", "method": {"name": "r²SCAN", "program": "The DFT code and BoltzTraP2 26.3.1", "known_error": "In our tests on 28 metals, its plasma frequencies missed the measured ones by 13% in the median and were mostly too high, most of all in the magnets Fe and FeSn, at 1.7 and 2.6 times the measured."}, "notes": ["BoltzTraP2 interpolated the bands from 1571 irreducible k-points. The sums over the Fermi surface are at 300 K, without spin–orbit coupling. The plasma frequency is Drude's, unscreened. All electrons are taken to have one mean free path λ, which isn't calculated. Correlations that make electrons heavier are left out."], "values": {"plasma_frequency_eV": 3.51, "rms_fermi_velocity_1e5_m_per_s": 4.14, "resistivity_times_mean_free_path_1e-16_ohm_m2": 17.6, "lowest_plasma_frequency_eV": 3.23, "highest_plasma_frequency_eV": 3.7, "resistivity_times_mean_free_path_along_best_axis_1e-16_ohm_m2": 15.8, "resistivity_times_mean_free_path_along_worst_axis_1e-16_ohm_m2": 19.9}, "structure": {"cell": {"a": 4.214, "b": 9.167, "c": 8.225}, "sites": [["Mg", "8f", 0, 0.1501, 0.061], ["Zr", "4c", 0, 0.4546, 0.25], ["Pt", "4c", 0, 0.7613, 0.25]], "relaxed_in": "r²SCAN", "starting_structure": "a calculated one from the Alexandria database"}, "ground_state": {"method": "r²SCAN", "program": "dft", "energy_above_hull_meV_per_atom": 81, "magnetic_order": "none"}, "notes_on_the_results": {"notes": ["The plasma frequency is 3.70 eV along b, 3.58 along c and 3.23 along a, with a root mean square of 3.51. On their own k-mesh, these sums have 0.55 states per eV and atom at the Fermi level.", "The resistivity times λ is 15.8 × 10⁻¹⁶ Ω m² along b, 17.5 along c and 19.9 along a, with a harmonic mean of 17.6.", "The remaining notes are on the crystal's structure and ground state.", "Started from a learned potential's guess instead, DFT relaxes the crystal into another form, with space group P6_3/mmc and 19.84 Å³ per atom, which is 8 meV per atom lower, and which the energy above the hull doesn't count."]}, "run_times": {"this_property": ["r²SCAN single point with band energies (8 atoms, 320 k-points, bands at 96 k-points): 38 s on 4 vCPUs (Intel Xeon).", "r²SCAN single point with band energies, 6 runs (8 atoms, 320 k-points): from 13 s (bands at 599 k-points) to 34 s (bands at 320 k-points) on 16 vCPUs (Intel Xeon), summing to 2.0 min.", "BoltzTraP2, band interpolation and Boltzmann transport, 4 runs (8 atoms, 5 bands): from 4 s (96 irreducible k-points) to 11 s (1,571 irreducible k-points) on 4 vCPUs, summing to 26 s.", "Together these used 37 vCPU-minutes."]}}